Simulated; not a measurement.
{"formula": "MgCuSn", "space_group": "F-43m", "property": "surface energy and work function", "of": {"face": "(1 0 0)", "terminations": ["Cu, with MgSn at 1.54 Å beneath it as cut", "MgSn, with Cu at 1.54 Å beneath it as cut"]}, "method": {"name": "r²SCAN on a slab", "program": "dft", "known_error": "In our r²SCAN tests, work functions were 0.2 eV too low on average and up to 0.7 (37 faces of 16 crystals), and five elements' mean surface energies within 21% of measurement; compounds' are untested."}, "notes": ["The surface stress is rough: in our test on one face of a metal, it went from 0.8 to 1.9 N/m with the mesh and the thickness.", "The cut breaks 10.5 Cu–Sn (2.68 Å), 10.5 Mg–Cu (2.68 Å) and 10.5 Mg–Sn (3.09 Å) bonds per nm², for the two new faces together.", "The slab's two sides differ, so its energy and stress are their means, and any pair of numbers is in the order of the terminations.", "The slab is bare and stoichiometric. A learned potential (PET-OMat) chose its cut and starting positions, from which r²SCAN relaxed it, with its middle held. A reconstruction may have been missed, and no other thickness was tried.", "The values leave out spin–orbit coupling."], "caution": "The crystal's structure or ground state is in some doubt; see the notes after the results.", "values": {"mean_surface_energy_J_per_m2": 1.15, "work_function_eV": [3.95, 4.01], "mean_tensile_surface_stress_averaged_over_directions_N_per_m": 0.2, "outer_atoms_move_out_from_slab_middle_A": [{"Cu": -0.17}, {"Sn": -0.04, "Mg": -0.02}]}, "structure": {"cell": {"a": 6.178}, "sites": [["Mg", "4a", 0, 0, 0], ["Cu", "4c", 0.25, 0.25, 0.25], ["Sn", "4b", 0.5, 0.5, 0.5]], "relaxed_in": "r²SCAN", "starting_structure": "a calculated one from the Materials Project", "slab": {"atoms": 15, "thickness_A": 15.4, "surface_cell": {"a": 4.37, "b": 4.37, "gamma": 90.0}}}, "ground_state": {"method": "r²SCAN", "program": "dft", "energy_above_hull_meV_per_atom": 0, "magnetic_order": "none"}, "notes_on_the_results": {"notes": ["Another cut of this face gives 1.12 J/m².", "The remaining notes are on the crystal's structure and ground state.", "Learned potentials relaxed some other structures of this formula and put them higher, and DFT didn't calculate them, so one may still be lower."]}, "run_times": {"this_property": ["The learned potential PET-OMat, first guess at the structure, which DFT may not use (3 atoms): 10 s on 4 vCPUs (AMD EPYC).", "The learned potential PET-OMat, screening and relaxations of candidate slabs, 3 runs (at most 112 atoms): from 24 s (1 face) to 84 s (7 faces) on 16 vCPUs, summing to 2.2 min.", "r²SCAN relaxation in a fixed cell, 4 runs (cell with vacuum, 4 steps): from 11 s (12 atoms, 81 k-points) to 97 s (21 atoms, 54 k-points) on 16 vCPUs (AMD EPYC), summing to 3.0 min.", "r²SCAN single point, 5 runs: from 31 s (12 atoms, 169 k-points, cell with vacuum) to 72 s (3 atoms, 3,510 k-points) on 4 vCPUs (AMD EPYC), summing to 3.8 min.", "r²SCAN single point, 3 runs (cell with vacuum): from 18 s (15 atoms, 169 k-points) to 44 s (30 atoms, 81 k-points) on 16 vCPUs (AMD EPYC), summing to 1.7 min.", "Together these used 2.1 vCPU-hours.", "These runs were for 4 cuts of its faces together."]}}